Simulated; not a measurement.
{"material": "amorphous Al₁O₁.₂₉N₀.₁₄ on GaN", "family": "amorphous insulators on GaN and silicon carbide", "design": {"channel": "GaN", "host": "Al", "guest": null, "share": 0.4, "nitrogen": 0.1}, "what": "one periodic stack of amorphous Al₁O₁.₂₉N₀.₁₄ and GaN(0001), with two interfaces", "formula": "Al55Ga120H18N129O78", "method": "Quenched from the melt with the learned potential PET-MAD, and partly relaxed in r²SCAN with the channel's inner planes held. The barriers use this stack's line-up, HSE06 edges for the channel, and dielectric-dependent PBE0 edges for the vibrating glass. The channel is two mirrored halves, whose backs are capped with hydrogen and face each other across a gap.", "check_against_measurements": {"summary": "Barriers for holes were compared with 18 photoemission values from three groups, mostly of simple oxides on GaN. A change of insulator within one group's values was 0.63 eV off, against 1.03 eV for predicting no change, but among the metal oxides alone it was hardly better than predicting no change. Barriers for electrons failed the same check (1.6 eV off, no better than no change), and oxynitrides, the interface's own dipole and the other properties are unchecked.", "properties": {"barrier for holes": {"bar": "missed, with an error in a change of 0.63 eV, where 0.5 was allowed and predicting no change gives 1.03", "least_change_taken_as_resolved": "0.65 eV"}}, "failed": {"barrier for electrons": "an error in a change of 1.63 eV, against a bar of 0.50 and 1.60 for predicting no change"}}, "known_limit": "Against 12 measured cases on GaN and SiC, ten of this method's conduction edges were within about 0.8 eV, as often high as low. MgO's was about 3 eV too low, and that of an oxide of Al and Ti 1.5 eV too high. So a change in the barrier for electrons between insulators was no better than predicting none.", "caveats": ["By our own rule, a cell is partly crystallised if its cations' strongest Bragg peak is over half a perfect crystal's. Glassy ones have 0.15 to 0.4 of it, and some lie between.", "The hybrid's gaps of these glasses can miss those of real films by about 2 eV either way. Silica's is 9.9 eV against a measured 8.9 (Afanas'ev and Stesmans, 2000), and MgO's barriers on GaN are 2.3 eV for holes and 0.1 for electrons, against a measured 1.2 and 2.8 (Supardan and colleagues, 2019)."], "against_photoemission": "This very pair wasn't compared. In the check's Al₂O₃ on GaN, the insulator's conduction edge over the channel's valence edge is 0.13 eV above the median of 3 series of measurements (whose values span 0.8 eV), and the barrier for holes is within 0.1 eV of the median of 2 series of measurements (whose values span 0.8 eV). Nitrogen moves the valence edge, and this design may miss by another amount.", "quench_ps": 13.8, "partly_crystallised": false, "strongest_bragg_peak_of_the_cations": 0.314, "barriers_ev": {"electrons": 2.406, "holes": 0.916}, "r2scan_gap_at_one_k_point_ev": 1.316, "largest_force_left_ev_angstrom": 0.602, "structure_from_learned_potential": {"lattice_angstrom": [[9.567, 5.524, 0.0], [-9.567, 5.524, 0.0], [0.0, 0.0, 46.409]], "sites_fractional": [["Ga", 0.0039, 0.5091, 0.6043], ["Ga", 0.1702, 0.8377, 0.6074], ["Ga", 0.9984, 0.0015, 0.6063], ["Ga", 0.1647, 0.331, 0.6037], ["Ga", 0.3352, 0.6747, 0.6056], ["Ga", 0.3279, 0.1671, 0.6043], ["Ga", 0.495, 0.5014, 0.604], ["Ga", 0.6651, 0.8379, 0.6069], ["Ga", 0.5016, 0.0065, 0.6018], ["Ga", 0.6647, 0.3368, 0.599], ["Ga", 0.837, 0.6725, 0.6021], ["Ga", 0.8254, 0.1657, 0.6057], ["N", 0.1697, 0.6733, 0.5908], ["N", 0.3309, 0.0021, 0.5903], ["N", 0.1619, 0.1658, 0.5902], ["N", 0.3288, 0.5029, 0.5908], ["N", 0.5019, 0.8374, 0.5909], ["N", 0.4936, 0.3348, 0.5902], ["N", 0.665, 0.67, 0.592], ["N", 0.8317, 0.0014, 0.5918], ["N", 0.6681, 0.1706, 0.5884], ["N", 0.8364, 0.5053, 0.5891], ["N", 0.005, 0.8398, 0.5909], ["N", 0.9968, 0.3348, 0.593], ["Ga", 0.1676, 0.6684, 0.5489], ["Ga", 0.3319, 0.9996, 0.5486], ["Ga", 0.1656, 0.1659, 0.5484], ["Ga", 0.3324, 0.5006, 0.5487], ["Ga", 0.5004, 0.8332, 0.5488], ["Ga", 0.4978, 0.3331, 0.548], ["Ga", 0.6664, 0.6676, 0.549], ["Ga", 0.8332, 0.9998, 0.5494], ["Ga", 0.6674, 0.1663, 0.5473], ["Ga", 0.835, 0.5014, 0.5476], ["Ga", 0.0023, 0.8353, 0.5489], ["Ga", 0.9991, 0.3333, 0.5494], ["N", 0.0, 0.5, 0.5348], ["N", 0.1667, 0.8333, 0.5348], ["N", 0.0, 0.0, 0.5348], ["N", 0.1667, 0.3333, 0.5348], ["N", 0.3333, 0.6667, 0.5348], ["N", 0.3333, 0.1667, 0.5348], ["N", 0.5, 0.5, 0.5348], ["N", 0.6667, 0.8333, 0.5348], ["N", 0.5, 0.0, 0.5348], ["N", 0.6667, 0.3333, 0.5348], ["N", 0.8333, 0.6667, 0.5348], ["N", 0.8333, 0.1667, 0.5348], ["Ga", 0.0, 0.5, 0.4926], ["Ga", 0.1667, 0.8333, 0.4926], ["Ga", 0.0, 0.0, 0.4926], ["Ga", 0.1667, 0.3333, 0.4926], ["Ga", 0.3333, 0.6667, 0.4926], ["Ga", 0.3333, 0.1667, 0.4926], ["Ga", 0.5, 0.5, 0.4926], ["Ga", 0.6667, 0.8333, 0.4926], ["Ga", 0.5, 0.0, 0.4926], ["Ga", 0.6667, 0.3333, 0.4926], ["Ga", 0.8333, 0.6667, 0.4926], ["Ga", 0.8333, 0.1667, 0.4926], ["N", 0.1667, 0.6667, 0.4789], ["N", 0.3333, 1.0, 0.4789], ["N", 0.1667, 0.1667, 0.4789], ["N", 0.3333, 0.5, 0.4789], ["N", 0.5, 0.8333, 0.4789], ["N", 0.5, 0.3333, 0.4789], ["N", 0.6667, 0.6667, 0.4789], ["N", 0.8333, 1.0, 0.4789], ["N", 0.6667, 0.1667, 0.4789], ["N", 0.8333, 0.5, 0.4789], ["N", 0.0, 0.8333, 0.4789], ["N", 1.0, 0.3333, 0.4789], ["Ga", 0.1667, 0.6667, 0.4367], ["Ga", 0.3333, 1.0, 0.4367], ["Ga", 0.1667, 0.1667, 0.4367], ["Ga", 0.3333, 0.5, 0.4367], ["Ga", 0.5, 0.8333, 0.4367], ["Ga", 0.5, 0.3333, 0.4367], ["Ga", 0.6667, 0.6667, 0.4367], ["Ga", 0.8333, 1.0, 0.4367], ["Ga", 0.6667, 0.1667, 0.4367], ["Ga", 0.8333, 0.5, 0.4367], ["Ga", 0.0, 0.8333, 0.4367], ["Ga", 1.0, 0.3333, 0.4367], ["N", 0.0, 0.5, 0.4229], ["N", 0.1667, 0.8333, 0.4229], ["N", 0.0, 0.0, 0.4229], ["N", 0.1667, 0.3333, 0.4229], ["N", 0.3333, 0.6667, 0.4229], ["N", 0.3333, 0.1667, 0.4229], ["N", 0.5, 0.5, 0.4229], ["N", 0.6667, 0.8333, 0.4229], ["N", 0.5, 0.0, 0.4229], ["N", 0.6667, 0.3333, 0.4229], ["N", 0.8333, 0.6667, 0.4229], ["N", 0.8333, 0.1667, 0.4229], ["Ga", 0.0, 0.5, 0.3807], ["Ga", 0.1667, 0.8333, 0.3807], ["Ga", 0.0, 0.0, 0.3807], ["Ga", 0.1667, 0.3333, 0.3807], ["Ga", 0.3333, 0.6667, 0.3807], ["Ga", 0.3333, 0.1667, 0.3807], ["Ga", 0.5, 0.5, 0.3807], ["Ga", 0.6667, 0.8333, 0.3807], ["Ga", 0.5, 0.0, 0.3807], ["Ga", 0.6667, 0.3333, 0.3807], ["Ga", 0.8333, 0.6667, 0.3807], ["Ga", 0.8333, 0.1667, 0.3807], ["N", 0.1667, 0.6667, 0.3669], ["N", 0.3333, 1.0, 0.3669], ["N", 0.1667, 0.1667, 0.3669], ["N", 0.3333, 0.5, 0.3669], ["N", 0.5, 0.8333, 0.3669], ["N", 0.5, 0.3333, 0.3669], ["N", 0.6667, 0.6667, 0.3669], ["N", 0.8333, 1.0, 0.3669], ["N", 0.6667, 0.1667, 0.3669], ["N", 0.8333, 0.5, 0.3669], ["N", 0.0, 0.8333, 0.3669], ["N", 1.0, 0.3333, 0.3669], ["H", 0.3333, 1.0, 0.345], ["H", 0.1667, 0.1667, 0.345], ["H", 0.3333, 0.5, 0.345], ["H", 0.5, 0.8333, 0.345], ["H", 0.6667, 0.6667, 0.345], ["H", 0.6667, 0.1667, 0.345], ["H", 0.8333, 0.5, 0.345], ["H", 0.0, 0.8333, 0.345], ["H", 1.0, 0.3333, 0.345], ["Ga", 0.0044, 0.5027, 0.0013], ["Ga", 0.1663, 0.8295, 0.999], ["Ga", 0.004, 0.9982, 0.9993], ["Ga", 0.169, 0.3352, 0.9999], ["Ga", 0.3372, 0.6677, 0.0018], ["Ga", 0.3376, 0.1682, 0.0031], ["Ga", 0.5004, 0.5001, 0.0013], ["Ga", 0.667, 0.8331, 0.9966], ["Ga", 0.5051, 0.9987, 0.0008], ["Ga", 0.6696, 0.332, 0.0005], ["Ga", 0.8316, 0.6646, 0.0024], ["Ga", 0.8334, 0.1692, 0.0014], ["N", 0.1704, 0.6688, 0.0147], ["N", 0.3343, 0.9971, 0.0134], ["N", 0.1681, 0.1683, 0.0133], ["N", 0.3344, 0.4985, 0.0142], ["N", 0.503, 0.8323, 0.0144], ["N", 0.5042, 0.336, 0.0143], ["N", 0.6657, 0.6661, 0.0142], ["N", 0.8364, 0.0005, 0.012], ["N", 0.667, 0.1673, 0.0153], ["N", 0.835, 0.4985, 0.0137], ["N", 0.0009, 0.8305, 0.0145], ["N", 0.0044, 0.3349, 0.0144], ["Ga", 0.1673, 0.6675, 0.0563], ["Ga", 0.3334, 0.9984, 0.0559], ["Ga", 0.1659, 0.1668, 0.056], ["Ga", 0.3332, 0.4996, 0.0564], ["Ga", 0.5012, 0.8334, 0.056], ["Ga", 0.5012, 0.3343, 0.0565], ["Ga", 0.6664, 0.6675, 0.056], ["Ga", 0.8333, 0.9993, 0.055], ["Ga", 0.6666, 0.1667, 0.0566], ["Ga", 0.8335, 0.4995, 0.0562], ["Ga", 0.0007, 0.8333, 0.0562], ["Ga", 0.0008, 0.3335, 0.0562], ["N", 0.0, 0.5, 0.0698], ["N", 0.1667, 0.8333, 0.0698], ["N", 0.0, 0.0, 0.0698], ["N", 0.1667, 0.3333, 0.0698], ["N", 0.3333, 0.6667, 0.0698], ["N", 0.3333, 0.1667, 0.0698], ["N", 0.5, 0.5, 0.0698], ["N", 0.6667, 0.8333, 0.0698], ["N", 0.5, 0.0, 0.0698], ["N", 0.6667, 0.3333, 0.0698], ["N", 0.8333, 0.6667, 0.0698], ["N", 0.8333, 0.1667, 0.0698], ["Ga", 0.0, 0.5, 0.1119], ["Ga", 0.1667, 0.8333, 0.1119], ["Ga", 0.0, 0.0, 0.1119], ["Ga", 0.1667, 0.3333, 0.1119], ["Ga", 0.3333, 0.6667, 0.1119], ["Ga", 0.3333, 0.1667, 0.1119], ["Ga", 0.5, 0.5, 0.1119], ["Ga", 0.6667, 0.8333, 0.1119], ["Ga", 0.5, 0.0, 0.1119], ["Ga", 0.6667, 0.3333, 0.1119], ["Ga", 0.8333, 0.6667, 0.1119], ["Ga", 0.8333, 0.1667, 0.1119], ["N", 0.1667, 0.6667, 0.1257], ["N", 0.3333, 1.0, 0.1257], ["N", 0.1667, 0.1667, 0.1257], ["N", 0.3333, 0.5, 0.1257], ["N", 0.5, 0.8333, 0.1257], ["N", 0.5, 0.3333, 0.1257], ["N", 0.6667, 0.6667, 0.1257], ["N", 0.8333, 1.0, 0.1257], ["N", 0.6667, 0.1667, 0.1257], ["N", 0.8333, 0.5, 0.1257], ["N", 0.0, 0.8333, 0.1257], ["N", 1.0, 0.3333, 0.1257], ["Ga", 0.1667, 0.6667, 0.1679], ["Ga", 0.3333, 1.0, 0.1679], ["Ga", 0.1667, 0.1667, 0.1679], ["Ga", 0.3333, 0.5, 0.1679], ["Ga", 0.5, 0.8333, 0.1679], ["Ga", 0.5, 0.3333, 0.1679], ["Ga", 0.6667, 0.6667, 0.1679], ["Ga", 0.8333, 1.0, 0.1679], ["Ga", 0.6667, 0.1667, 0.1679], ["Ga", 0.8333, 0.5, 0.1679], ["Ga", 0.0, 0.8333, 0.1679], ["Ga", 1.0, 0.3333, 0.1679], ["N", 0.0, 0.5, 0.1817], ["N", 0.1667, 0.8333, 0.1817], ["N", 0.0, 0.0, 0.1817], ["N", 0.1667, 0.3333, 0.1817], ["N", 0.3333, 0.6667, 0.1817], ["N", 0.3333, 0.1667, 0.1817], ["N", 0.5, 0.5, 0.1817], ["N", 0.6667, 0.8333, 0.1817], ["N", 0.5, 0.0, 0.1817], ["N", 0.6667, 0.3333, 0.1817], ["N", 0.8333, 0.6667, 0.1817], ["N", 0.8333, 0.1667, 0.1817], ["Ga", 0.0, 0.5, 0.2239], ["Ga", 0.1667, 0.8333, 0.2239], ["Ga", 0.0, 0.0, 0.2239], ["Ga", 0.1667, 0.3333, 0.2239], ["Ga", 0.3333, 0.6667, 0.2239], ["Ga", 0.3333, 0.1667, 0.2239], ["Ga", 0.5, 0.5, 0.2239], ["Ga", 0.6667, 0.8333, 0.2239], ["Ga", 0.5, 0.0, 0.2239], ["Ga", 0.6667, 0.3333, 0.2239], ["Ga", 0.8333, 0.6667, 0.2239], ["Ga", 0.8333, 0.1667, 0.2239], ["N", 0.1667, 0.6667, 0.2376], ["N", 0.3333, 1.0, 0.2376], ["N", 0.1667, 0.1667, 0.2376], ["N", 0.3333, 0.5, 0.2376], ["N", 0.5, 0.8333, 0.2376], ["N", 0.5, 0.3333, 0.2376], ["N", 0.6667, 0.6667, 0.2376], ["N", 0.8333, 1.0, 0.2376], ["N", 0.6667, 0.1667, 0.2376], ["N", 0.8333, 0.5, 0.2376], ["N", 0.0, 0.8333, 0.2376], ["N", 1.0, 0.3333, 0.2376], ["H", 0.3333, 1.0, 0.2596], ["H", 0.1667, 0.1667, 0.2596], ["H", 0.3333, 0.5, 0.2596], ["H", 0.5, 0.8333, 0.2596], ["H", 0.6667, 0.6667, 0.2596], ["H", 0.6667, 0.1667, 0.2596], ["H", 0.8333, 0.5, 0.2596], ["H", 0.0, 0.8333, 0.2596], ["H", 1.0, 0.3333, 0.2596], ["Al", 0.1068, 0.6601, 0.7853], ["Al", 0.2171, 0.0107, 0.9474], ["O", 0.8351, 0.0784, 0.7714], ["O", 0.4516, 0.8132, 0.9139], ["Al", 0.9773, 0.7977, 0.9459], ["O", 0.8191, 0.6704, 0.9618], ["Al", 0.6669, 0.1664, 0.9425], ["N", 0.4833, 0.1346, 0.6879], ["N", 0.8128, 0.739, 0.8557], ["Al", 0.4145, 0.2336, 0.7081], ["O", 0.6483, 0.3131, 0.9605], ["Al", 0.5224, 0.3851, 0.7568], ["O", 0.3501, 0.2239, 0.748], ["O", 0.0661, 0.0203, 0.8601], ["O", 0.8974, 0.5422, 0.7286], ["O", 0.6822, 0.3501, 0.638], ["Al", 0.9176, 0.7899, 0.7782], ["O", 0.2906, 0.0265, 0.7977], ["O", 0.849, 0.1746, 0.8642], ["Al", 0.5946, 0.6895, 0.7768], ["O", 0.6643, 0.6054, 0.9101], ["Al", 0.3948, 0.7385, 0.8241], ["O", 0.4399, 0.3167, 0.9083], ["O", 0.0014, 0.0657, 0.7338], ["O", 0.2242, 0.0478, 0.9109], ["Al", 0.834, 0.0101, 0.664], ["Al", 0.9064, 0.3051, 0.8398], ["Al", 0.4059, 0.5266, 0.7212], ["O", 0.7007, 0.0905, 0.725], ["Al", 0.4959, 0.2758, 0.9409], ["N", 0.528, 0.3266, 0.7929], ["O", 0.3214, 0.6481, 0.9617], ["Al", 0.0534, 0.0194, 0.8968], ["Al", 0.3354, 0.5099, 0.944], ["O", 0.3176, 0.2926, 0.8224], ["Al", 0.66, 0.2718, 0.7972], ["O", 0.958, 0.6693, 0.7919], ["Al", 0.5018, 0.7774, 0.6689], ["O", 0.7691, 0.7796, 0.7587], ["O", 0.0121, 0.2483, 0.8166], ["O", 0.5727, 0.092, 0.7854], ["Al", 0.5316, 0.0302, 0.7112], ["O", 0.1154, 0.8158, 0.8413], ["O", 0.7759, 0.1304, 0.645], ["O", 0.1725, 0.5955, 0.9112], ["O", 0.1873, 0.3186, 0.6443], ["O", 0.5955, 0.3402, 0.7286], ["Al", 0.9789, 0.8694, 0.8404], ["O", 0.2899, 0.48, 0.7922], ["O", 0.1491, 0.1854, 0.7804], ["Al", 0.1895, 0.3241, 0.8082], ["Al", 0.8713, 0.1569, 0.8994], ["Al", 0.004, 0.3509, 0.9478], ["O", 0.7133, 0.0658, 0.9195], ["Al", 0.3515, 0.0246, 0.6586], ["Al", 0.5896, 0.9035, 0.9362], ["O", 0.712, 0.5255, 0.6822], ["Al", 0.9808, 0.3465, 0.6879], ["Al", 0.2322, 0.5053, 0.7598], ["Al", 0.6603, 0.202, 0.6593], ["O", 0.9519, 0.7966, 0.6953], ["Al", 0.1735, 0.668, 0.6651], ["O", 0.5044, 0.0475, 0.6402], ["Al", 0.6358, 0.6723, 0.8447], ["O", 0.5193, 0.1525, 0.92], ["O", 0.8422, 0.2281, 0.9639], ["O", 0.5195, 0.542, 0.7511], ["O", 0.1544, 0.4882, 0.6807], ["Al", 0.2934, 0.9618, 0.8343], ["O", 0.0778, 0.5108, 0.765], ["O", 0.0138, 0.4814, 0.858], ["O", 0.865, 0.6739, 0.6416], ["O", 0.1692, 0.7255, 0.7043], ["O", 0.7785, 0.3251, 0.8239], ["O", 0.9149, 0.591, 0.9016], ["Al", 0.3201, 0.7844, 0.729], ["O", 0.946, 0.8405, 0.9117], ["O", 0.5551, 0.0086, 0.9629], ["O", 0.4276, 0.9652, 0.7414], ["O", 0.0497, 0.9745, 0.9618], ["O", 0.7979, 0.9356, 0.7009], ["N", 0.6536, 0.8074, 0.9571], ["O", 0.289, 0.7209, 0.8613], ["Al", 0.4986, 0.4239, 0.8214], ["O", 0.4988, 0.6393, 0.69], ["Al", 0.8272, 0.4984, 0.6556], ["O", 0.2225, 0.1577, 0.699], ["O", 0.391, 0.8943, 0.8179], ["Al", 0.9235, 0.4129, 0.7475], ["O", 0.4342, 0.4015, 0.699], ["O", 0.0078, 0.546, 0.6444], ["O", 0.9978, 0.1238, 0.9123], ["N", 0.1581, 0.8188, 0.9563], ["N", 0.18, 0.8458, 0.6503], ["O", 0.9511, 0.925, 0.8044], ["O", 0.2361, 0.3832, 0.7347], ["Al", 0.3226, 0.1919, 0.7902], ["Al", 0.5582, 0.5261, 0.6755], ["Al", 0.895, 0.8805, 0.7244], ["O", 0.4901, 0.4999, 0.9592], ["O", 0.9653, 0.178, 0.6828], ["Al", 0.5009, 0.482, 0.8937], ["O", 0.3478, 0.1673, 0.9629], ["O", 0.3477, 0.6419, 0.7362], ["O", 0.9578, 0.3042, 0.726], ["O", 0.465, 0.5016, 0.6435], ["Al", 0.3785, 0.6887, 0.8878], ["N", 0.3354, 0.6739, 0.6468], ["O", 0.4987, 0.7075, 0.8538], ["Al", 0.3917, 0.9491, 0.7808], ["O", 0.6629, 0.8539, 0.6481], ["O", 0.2949, 0.141, 0.6443], ["O", 0.5387, 0.4858, 0.8574], ["Al", 0.0218, 0.7237, 0.7201], ["Al", 0.8357, 0.6852, 0.8909], ["Al", 0.1527, 0.1577, 0.6635], ["O", 0.6048, 0.6022, 0.8087], ["Al", 0.1785, 0.2001, 0.7363], ["Al", 0.7105, 0.1208, 0.7629], ["Al", 0.3939, 0.1377, 0.8935], ["Al", 0.9653, 0.0904, 0.7936], ["Al", 0.8783, 0.1127, 0.7196], ["O", 0.1935, 0.6341, 0.8136], ["O", 0.3833, 0.5369, 0.9066], ["O", 0.3838, 0.092, 0.8588], ["Al", 0.1267, 0.6576, 0.8456], ["O", 0.9366, 0.3366, 0.9132], ["O", 0.4569, 0.8624, 0.6951], ["O", 0.2389, 0.7857, 0.7641], ["O", 0.7741, 0.3058, 0.766], ["N", 0.8152, 0.353, 0.6822], ["Al", 0.6607, 0.657, 0.9462], ["N", 0.9899, 0.9943, 0.6481], ["O", 0.0131, 0.8365, 0.7455], ["O", 0.0351, 0.517, 0.9617], ["Al", 0.2926, 0.4933, 0.6579], ["Al", 0.0008, 0.4999, 0.8958], ["Al", 0.9999, 0.833, 0.6585], ["O", 0.1714, 0.3641, 0.9584], ["Al", 0.7446, 0.4271, 0.7081], ["Al", 0.1863, 0.6713, 0.9447], ["O", 0.5025, 0.7633, 0.792]]}, "structure_after_r2scan": {"lattice_angstrom": [[9.567, 5.524, 0.0], [-9.567, 5.524, 0.0], [0.0, 0.0, 46.409]], "sites_fractional": [["Ga", 0.0037, 0.5072, 0.6044], ["Ga", 0.1705, 0.8354, 0.6075], ["Ga", 0.9989, 0.9993, 0.6062], ["Ga", 0.1659, 0.3293, 0.6041], ["Ga", 0.3353, 0.6721, 0.6056], ["Ga", 0.3286, 0.1649, 0.6042], ["Ga", 0.4958, 0.4995, 0.6037], ["Ga", 0.6653, 0.8359, 0.6068], ["Ga", 0.5018, 0.0047, 0.6015], ["Ga", 0.665, 0.3347, 0.599], ["Ga", 0.8369, 0.6702, 0.6023], ["Ga", 0.8253, 0.1632, 0.6058], ["N", 0.1697, 0.6712, 0.5908], ["N", 0.331, 0.0002, 0.5901], ["N", 0.1629, 0.1645, 0.5902], ["N", 0.3293, 0.5009, 0.5907], ["N", 0.5022, 0.8357, 0.5908], ["N", 0.4941, 0.3327, 0.5901], ["N", 0.6657, 0.6687, 0.5919], ["N", 0.8322, 0.9996, 0.5918], ["N", 0.6687, 0.1689, 0.5883], ["N", 0.8366, 0.5035, 0.589], ["N", 0.0051, 0.8375, 0.5908], ["N", 0.9976, 0.3331, 0.5932], ["Ga", 0.1676, 0.6683, 0.549], ["Ga", 0.3319, 0.9993, 0.5486], ["Ga", 0.1657, 0.1658, 0.5486], ["Ga", 0.3323, 0.5004, 0.5488], ["Ga", 0.5005, 0.833, 0.5488], ["Ga", 0.4978, 0.3328, 0.5481], ["Ga", 0.6665, 0.6676, 0.5491], ["Ga", 0.8333, 0.9996, 0.5495], ["Ga", 0.6675, 0.1662, 0.5473], ["Ga", 0.835, 0.5014, 0.5476], ["Ga", 0.0023, 0.8351, 0.549], ["Ga", 0.9993, 0.3331, 0.5496], ["N", 0.0, 0.5, 0.5348], ["N", 0.1667, 0.8333, 0.5348], ["N", 0.0, 0.0, 0.5348], ["N", 0.1667, 0.3333, 0.5348], ["N", 0.3333, 0.6667, 0.5348], ["N", 0.3333, 0.1667, 0.5348], ["N", 0.5, 0.5, 0.5348], ["N", 0.6667, 0.8333, 0.5348], ["N", 0.5, 0.0, 0.5348], ["N", 0.6667, 0.3333, 0.5348], ["N", 0.8333, 0.6667, 0.5348], ["N", 0.8333, 0.1667, 0.5348], ["Ga", 0.0, 0.5, 0.4926], ["Ga", 0.1667, 0.8333, 0.4926], ["Ga", 0.0, 0.0, 0.4926], ["Ga", 0.1667, 0.3333, 0.4926], ["Ga", 0.3333, 0.6667, 0.4926], ["Ga", 0.3333, 0.1667, 0.4926], ["Ga", 0.5, 0.5, 0.4926], ["Ga", 0.6667, 0.8333, 0.4926], ["Ga", 0.5, 0.0, 0.4926], ["Ga", 0.6667, 0.3333, 0.4926], ["Ga", 0.8333, 0.6667, 0.4926], ["Ga", 0.8333, 0.1667, 0.4926], ["N", 0.1667, 0.6667, 0.4789], ["N", 0.3333, 1.0, 0.4789], ["N", 0.1667, 0.1667, 0.4789], ["N", 0.3333, 0.5, 0.4789], ["N", 0.5, 0.8333, 0.4789], ["N", 0.5, 0.3333, 0.4789], ["N", 0.6667, 0.6667, 0.4789], ["N", 0.8333, 1.0, 0.4789], ["N", 0.6667, 0.1667, 0.4789], ["N", 0.8333, 0.5, 0.4789], ["N", 0.0, 0.8333, 0.4789], ["N", 1.0, 0.3333, 0.4789], ["Ga", 0.1667, 0.6667, 0.4367], ["Ga", 0.3333, 1.0, 0.4367], ["Ga", 0.1667, 0.1667, 0.4367], ["Ga", 0.3333, 0.5, 0.4367], ["Ga", 0.5, 0.8333, 0.4367], ["Ga", 0.5, 0.3333, 0.4367], ["Ga", 0.6667, 0.6667, 0.4367], ["Ga", 0.8333, 1.0, 0.4367], ["Ga", 0.6667, 0.1667, 0.4367], ["Ga", 0.8333, 0.5, 0.4367], ["Ga", 0.0, 0.8333, 0.4367], ["Ga", 1.0, 0.3333, 0.4367], ["N", 0.0, 0.5, 0.4229], ["N", 0.1667, 0.8333, 0.4229], ["N", 0.0, 0.0, 0.4229], ["N", 0.1667, 0.3333, 0.4229], ["N", 0.3333, 0.6667, 0.4229], ["N", 0.3333, 0.1667, 0.4229], ["N", 0.5, 0.5, 0.4229], ["N", 0.6667, 0.8333, 0.4229], ["N", 0.5, 0.0, 0.4229], ["N", 0.6667, 0.3333, 0.4229], ["N", 0.8333, 0.6667, 0.4229], ["N", 0.8333, 0.1667, 0.4229], ["Ga", 0.0, 0.5, 0.3807], ["Ga", 0.1667, 0.8333, 0.3807], ["Ga", 0.0, 0.0, 0.3807], ["Ga", 0.1667, 0.3333, 0.3807], ["Ga", 0.3333, 0.6667, 0.3807], ["Ga", 0.3333, 0.1667, 0.3807], ["Ga", 0.5, 0.5, 0.3807], ["Ga", 0.6667, 0.8333, 0.3807], ["Ga", 0.5, 0.0, 0.3807], ["Ga", 0.6667, 0.3333, 0.3807], ["Ga", 0.8333, 0.6667, 0.3807], ["Ga", 0.8333, 0.1667, 0.3807], ["N", 0.1667, 0.6667, 0.3669], ["N", 0.3333, 1.0, 0.3669], ["N", 0.1667, 0.1667, 0.3669], ["N", 0.3333, 0.5, 0.3669], ["N", 0.5, 0.8333, 0.3669], ["N", 0.5, 0.3333, 0.3669], ["N", 0.6667, 0.6667, 0.3669], ["N", 0.8333, 1.0, 0.3669], ["N", 0.6667, 0.1667, 0.3669], ["N", 0.8333, 0.5, 0.3669], ["N", 0.0, 0.8333, 0.3669], ["N", 1.0, 0.3333, 0.3669], ["H", 0.3333, 1.0, 0.345], ["H", 0.1667, 0.1667, 0.345], ["H", 0.3333, 0.5, 0.345], ["H", 0.5, 0.8333, 0.345], ["H", 0.6667, 0.6667, 0.345], ["H", 0.6667, 0.1667, 0.345], ["H", 0.8333, 0.5, 0.345], ["H", 0.0, 0.8333, 0.345], ["H", 1.0, 0.3333, 0.345], ["Ga", 0.9994, 0.5017, 0.003], ["Ga", 0.1645, 0.8314, 0.9991], ["Ga", 0.0032, 0.001, 0.9998], ["Ga", 0.1678, 0.3383, 0.9977], ["Ga", 0.3364, 0.6676, 0.0], ["Ga", 0.3369, 0.1694, 0.0028], ["Ga", 0.5016, 0.4964, 0.9995], ["Ga", 0.6648, 0.829, 0.997], ["Ga", 0.5039, 0.9972, 0.0004], ["Ga", 0.6675, 0.3303, 0.0007], ["Ga", 0.8304, 0.6646, 0.0021], ["Ga", 0.8315, 0.1683, 0.0014], ["N", 0.1697, 0.6694, 0.0143], ["N", 0.3335, 0.9977, 0.0132], ["N", 0.1678, 0.1717, 0.013], ["N", 0.3354, 0.499, 0.0125], ["N", 0.5009, 0.8306, 0.0142], ["N", 0.5028, 0.3341, 0.0148], ["N", 0.6641, 0.6634, 0.0143], ["N", 0.8346, 0.9998, 0.0122], ["N", 0.6651, 0.1654, 0.0155], ["N", 0.8312, 0.4984, 0.0145], ["N", 0.9996, 0.8321, 0.0144], ["N", 0.0037, 0.335, 0.0144], ["Ga", 0.168, 0.6681, 0.0561], ["Ga", 0.3336, 0.9988, 0.0556], ["Ga", 0.166, 0.1679, 0.0556], ["Ga", 0.3335, 0.4996, 0.0552], ["Ga", 0.5005, 0.8329, 0.0557], ["Ga", 0.5011, 0.3344, 0.0564], ["Ga", 0.6658, 0.6666, 0.0558], ["Ga", 0.8328, 0.9991, 0.055], ["Ga", 0.6662, 0.1664, 0.0566], ["Ga", 0.8324, 0.4996, 0.0564], ["Ga", 0.0003, 0.8332, 0.0561], ["Ga", 0.001, 0.3331, 0.0561], ["N", 0.0, 0.5, 0.0698], ["N", 0.1667, 0.8333, 0.0698], ["N", 0.0, 0.0, 0.0698], ["N", 0.1667, 0.3333, 0.0698], ["N", 0.3333, 0.6667, 0.0698], ["N", 0.3333, 0.1667, 0.0698], ["N", 0.5, 0.5, 0.0698], ["N", 0.6667, 0.8333, 0.0698], ["N", 0.5, 0.0, 0.0698], ["N", 0.6667, 0.3333, 0.0698], ["N", 0.8333, 0.6667, 0.0698], ["N", 0.8333, 0.1667, 0.0698], ["Ga", 0.0, 0.5, 0.1119], ["Ga", 0.1667, 0.8333, 0.1119], ["Ga", 0.0, 0.0, 0.1119], ["Ga", 0.1667, 0.3333, 0.1119], ["Ga", 0.3333, 0.6667, 0.1119], ["Ga", 0.3333, 0.1667, 0.1119], ["Ga", 0.5, 0.5, 0.1119], ["Ga", 0.6667, 0.8333, 0.1119], ["Ga", 0.5, 0.0, 0.1119], ["Ga", 0.6667, 0.3333, 0.1119], ["Ga", 0.8333, 0.6667, 0.1119], ["Ga", 0.8333, 0.1667, 0.1119], ["N", 0.1667, 0.6667, 0.1257], ["N", 0.3333, 1.0, 0.1257], ["N", 0.1667, 0.1667, 0.1257], ["N", 0.3333, 0.5, 0.1257], ["N", 0.5, 0.8333, 0.1257], ["N", 0.5, 0.3333, 0.1257], ["N", 0.6667, 0.6667, 0.1257], ["N", 0.8333, 1.0, 0.1257], ["N", 0.6667, 0.1667, 0.1257], ["N", 0.8333, 0.5, 0.1257], ["N", 0.0, 0.8333, 0.1257], ["N", 1.0, 0.3333, 0.1257], ["Ga", 0.1667, 0.6667, 0.1679], ["Ga", 0.3333, 1.0, 0.1679], ["Ga", 0.1667, 0.1667, 0.1679], ["Ga", 0.3333, 0.5, 0.1679], ["Ga", 0.5, 0.8333, 0.1679], ["Ga", 0.5, 0.3333, 0.1679], ["Ga", 0.6667, 0.6667, 0.1679], ["Ga", 0.8333, 1.0, 0.1679], ["Ga", 0.6667, 0.1667, 0.1679], ["Ga", 0.8333, 0.5, 0.1679], ["Ga", 0.0, 0.8333, 0.1679], ["Ga", 1.0, 0.3333, 0.1679], ["N", 0.0, 0.5, 0.1817], ["N", 0.1667, 0.8333, 0.1817], ["N", 0.0, 0.0, 0.1817], ["N", 0.1667, 0.3333, 0.1817], ["N", 0.3333, 0.6667, 0.1817], ["N", 0.3333, 0.1667, 0.1817], ["N", 0.5, 0.5, 0.1817], ["N", 0.6667, 0.8333, 0.1817], ["N", 0.5, 0.0, 0.1817], ["N", 0.6667, 0.3333, 0.1817], ["N", 0.8333, 0.6667, 0.1817], ["N", 0.8333, 0.1667, 0.1817], ["Ga", 0.0, 0.5, 0.2239], ["Ga", 0.1667, 0.8333, 0.2239], ["Ga", 0.0, 0.0, 0.2239], ["Ga", 0.1667, 0.3333, 0.2239], ["Ga", 0.3333, 0.6667, 0.2239], ["Ga", 0.3333, 0.1667, 0.2239], ["Ga", 0.5, 0.5, 0.2239], ["Ga", 0.6667, 0.8333, 0.2239], ["Ga", 0.5, 0.0, 0.2239], ["Ga", 0.6667, 0.3333, 0.2239], ["Ga", 0.8333, 0.6667, 0.2239], ["Ga", 0.8333, 0.1667, 0.2239], ["N", 0.1667, 0.6667, 0.2376], ["N", 0.3333, 1.0, 0.2376], ["N", 0.1667, 0.1667, 0.2376], ["N", 0.3333, 0.5, 0.2376], ["N", 0.5, 0.8333, 0.2376], ["N", 0.5, 0.3333, 0.2376], ["N", 0.6667, 0.6667, 0.2376], ["N", 0.8333, 1.0, 0.2376], ["N", 0.6667, 0.1667, 0.2376], ["N", 0.8333, 0.5, 0.2376], ["N", 0.0, 0.8333, 0.2376], ["N", 1.0, 0.3333, 0.2376], ["H", 0.3333, 1.0, 0.2596], ["H", 0.1667, 0.1667, 0.2596], ["H", 0.3333, 0.5, 0.2596], ["H", 0.5, 0.8333, 0.2596], ["H", 0.6667, 0.6667, 0.2596], ["H", 0.6667, 0.1667, 0.2596], ["H", 0.8333, 0.5, 0.2596], ["H", 0.0, 0.8333, 0.2596], ["H", 1.0, 0.3333, 0.2596], ["Al", 0.1119, 0.6527, 0.7869], ["Al", 0.2153, 0.02, 0.947], ["O", 0.8384, 0.0732, 0.7726], ["O", 0.4816, 0.8061, 0.9102], ["Al", 0.9727, 0.8116, 0.9462], ["O", 0.8219, 0.6738, 0.9616], ["Al", 0.6564, 0.1625, 0.9423], ["N", 0.4854, 0.1291, 0.6876], ["N", 0.815, 0.7422, 0.8548], ["Al", 0.4155, 0.2263, 0.7082], ["O", 0.6459, 0.3094, 0.9613], ["Al", 0.5253, 0.3776, 0.7564], ["O", 0.3529, 0.2175, 0.7478], ["O", 0.0727, 0.0191, 0.8585], ["O", 0.9017, 0.5377, 0.7284], ["O", 0.6836, 0.3464, 0.6378], ["Al", 0.9273, 0.7868, 0.7774], ["O", 0.2962, 0.0222, 0.7984], ["O", 0.8414, 0.1638, 0.8631], ["Al", 0.6053, 0.6856, 0.7737], ["O", 0.6635, 0.6062, 0.909], ["Al", 0.4022, 0.7286, 0.8155], ["O", 0.4389, 0.3196, 0.9069], ["O", 0.0028, 0.0616, 0.7337], ["O", 0.2216, 0.0517, 0.9103], ["Al", 0.8358, 0.0063, 0.6641], ["Al", 0.9074, 0.2977, 0.8396], ["Al", 0.4047, 0.5164, 0.7206], ["O", 0.7017, 0.0825, 0.7255], ["Al", 0.4985, 0.299, 0.9423], ["N", 0.531, 0.3229, 0.7928], ["O", 0.3065, 0.6557, 0.9602], ["Al", 0.0539, 0.0218, 0.895], ["Al", 0.2767, 0.5218, 0.9334], ["O", 0.3234, 0.2933, 0.8224], ["Al", 0.662, 0.2669, 0.7971], ["O", 0.9606, 0.6601, 0.7903], ["Al", 0.503, 0.773, 0.6688], ["O", 0.7786, 0.7728, 0.7568], ["O", 0.0176, 0.2461, 0.8167], ["O", 0.5745, 0.0866, 0.7853], ["Al", 0.5329, 0.0254, 0.7115], ["O", 0.118, 0.8091, 0.8396], ["O", 0.7752, 0.1254, 0.6448], ["O", 0.1454, 0.5555, 0.9178], ["O", 0.1917, 0.3162, 0.6445], ["O", 0.5966, 0.3339, 0.728], ["Al", 0.9845, 0.866, 0.8397], ["O", 0.2968, 0.4821, 0.7919], ["O", 0.1541, 0.1825, 0.7806], ["Al", 0.1952, 0.3245, 0.8084], ["Al", 0.8615, 0.151, 0.8987], ["Al", 0.9848, 0.3552, 0.9475], ["O", 0.7094, 0.0629, 0.92], ["Al", 0.3527, 0.0206, 0.6587], ["Al", 0.594, 0.8995, 0.9366], ["O", 0.7129, 0.5207, 0.6822], ["Al", 0.9813, 0.3425, 0.6882], ["Al", 0.2326, 0.4972, 0.7591], ["Al", 0.6603, 0.1981, 0.6595], ["O", 0.9532, 0.7896, 0.6952], ["Al", 0.1747, 0.6633, 0.6653], ["O", 0.5047, 0.0447, 0.6397], ["Al", 0.6408, 0.6755, 0.8425], ["O", 0.5165, 0.1604, 0.921], ["O", 0.8335, 0.2228, 0.9641], ["O", 0.5242, 0.5351, 0.7494], ["O", 0.1542, 0.4836, 0.6803], ["Al", 0.2997, 0.954, 0.8351], ["O", 0.0798, 0.5023, 0.7663], ["O", 0.0154, 0.4728, 0.8576], ["O", 0.8653, 0.6703, 0.6415], ["O", 0.1729, 0.7218, 0.7044], ["O", 0.7821, 0.3213, 0.8233], ["O", 0.9217, 0.5959, 0.8989], ["Al", 0.3231, 0.7784, 0.7294], ["O", 0.9444, 0.8436, 0.9109], ["O", 0.5478, 0.0006, 0.9623], ["O", 0.424, 0.9608, 0.741], ["O", 0.0471, 0.9856, 0.9616], ["O", 0.8016, 0.9307, 0.7005], ["N", 0.6481, 0.7965, 0.9579], ["O", 0.2667, 0.7175, 0.8708], ["Al", 0.5038, 0.4249, 0.8207], ["O", 0.4924, 0.6281, 0.6889], ["Al", 0.8277, 0.4939, 0.6558], ["O", 0.2231, 0.1492, 0.699], ["O", 0.3951, 0.884, 0.8176], ["Al", 0.9261, 0.4089, 0.7482], ["O", 0.4326, 0.3924, 0.698], ["O", 0.0081, 0.5438, 0.6443], ["O", 0.9963, 0.126, 0.9094], ["N", 0.1496, 0.825, 0.9562], ["N", 0.1809, 0.8421, 0.6502], ["O", 0.957, 0.9199, 0.8034], ["O", 0.2371, 0.3742, 0.7347], ["Al", 0.3265, 0.1877, 0.7912], ["Al", 0.5582, 0.5183, 0.6751], ["Al", 0.9001, 0.8764, 0.7242], ["O", 0.5134, 0.4787, 0.9586], ["O", 0.9647, 0.174, 0.6827], ["Al", 0.4983, 0.4834, 0.8928], ["O", 0.3463, 0.1735, 0.9628], ["O", 0.3443, 0.6308, 0.7348], ["O", 0.9593, 0.3005, 0.7261], ["O", 0.4678, 0.4977, 0.6429], ["Al", 0.4064, 0.705, 0.8815], ["N", 0.3366, 0.6704, 0.6466], ["O", 0.4938, 0.7089, 0.8474], ["Al", 0.3941, 0.946, 0.7808], ["O", 0.6633, 0.8495, 0.6479], ["O", 0.2964, 0.1369, 0.644], ["O", 0.5403, 0.4936, 0.8562], ["Al", 0.0257, 0.7194, 0.7202], ["Al", 0.836, 0.6871, 0.8902], ["Al", 0.1558, 0.1539, 0.6635], ["O", 0.6094, 0.6026, 0.8068], ["Al", 0.1803, 0.1917, 0.7369], ["Al", 0.7141, 0.1142, 0.7635], ["Al", 0.3945, 0.1417, 0.894], ["Al", 0.9702, 0.0864, 0.7944], ["Al", 0.8801, 0.1083, 0.7194], ["O", 0.203, 0.63, 0.8155], ["O", 0.3741, 0.5359, 0.9016], ["O", 0.3868, 0.0844, 0.8598], ["Al", 0.132, 0.6541, 0.8474], ["O", 0.9104, 0.3271, 0.9129], ["O", 0.4611, 0.8575, 0.6955], ["O", 0.2466, 0.7753, 0.7654], ["O", 0.7746, 0.2995, 0.7657], ["N", 0.8159, 0.3483, 0.682], ["Al", 0.6579, 0.6476, 0.9459], ["N", 0.9917, 0.991, 0.6479], ["O", 0.0252, 0.8381, 0.7451], ["O", 0.0093, 0.5159, 0.9635], ["Al", 0.2966, 0.4909, 0.6586], ["Al", 0.9896, 0.4883, 0.8947], ["Al", 0.0007, 0.8287, 0.6586], ["O", 0.1552, 0.3711, 0.9565], ["Al", 0.7474, 0.4231, 0.7081], ["Al", 0.1565, 0.6662, 0.9471], ["O", 0.5128, 0.7653, 0.7852]]}, "definitions": "The barrier for holes is the channel's valence edge less the insulator's, and that for electrons is the insulator's conduction edge less the channel's. By our own rule, the glass's valence edge passes over one filled level for every 20 anions, which in oxides usually puts it 0.2 to 0.7 eV under the highest, and with nitrogen can put it further. Its conduction edge passes over up to as many empty levels that are spread over fewer than ten atoms.", "run_times": ["r²SCAN and HSE06 on the channel's crystal (4 atoms): 11 s on 16 vCPUs (Intel Xeon).", "melt, quench and vibrations of the glass with PET-MAD, 6 runs (124 atoms): 1,336 to 3,092 s each on 4 vCPUs (AMD EPYC, Intel Xeon).", "r²SCAN relaxation of the glass in the DFT code, 6 runs (124 atoms): 96 to 401 s each on 16 vCPUs (AMD EPYC, Intel Xeon).", "levels of the glass in the DFT code, once with HSE06 and twice with dielectric-dependent PBE0, 6 runs (124 atoms): 102 to 258 s each on 16 vCPUs (AMD EPYC, Intel Xeon).", "melt and quench of the insulator on the channel with PET-MAD, 10 runs (310 atoms): 730 to 1,900 s each on 16 vCPUs (AMD EPYC, Intel Xeon).", "r²SCAN relaxation of the stack in the DFT code, 10 runs (400 atoms): 279 to 540 s each on 16 vCPUs (AMD EPYC, Intel Xeon)."]}